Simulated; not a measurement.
{"formula": "BaCaBiBr", "space_group": "R-3m", "property": "effective masses", "method": {"name": "r²SCAN+rVV10 without spin–orbit coupling or phonons, as the bare bands' conductivity masses, averaged over each edge's carriers at 300 K", "program": "The DFT code and BoltzTraP2 26.3.1"}, "notes": ["A carrier's mass is the harmonic mean over directions.", "The distance to the next band is the least at one k-point, among the states within 0.1 eV of the edge.", "Spin–orbit coupling on its heavy atoms can change the masses markedly.", "Spin–orbit coupling splits a degenerate valence top, and can make the holes' density-of-states mass lighter.", "Coordinates of k are in the reciprocal axes of the conventional cell.", "The remaining notes are on the crystal's structure and ground state.", "Without spin–orbit coupling, the gap in r²SCAN+rVV10 of a compound of Pb, Bi or Po can be far wider than the real one, as it is in PbTe and Bi₂Te₃.", "With spin–orbit coupling a gap in r²SCAN+rVV10 is usually too narrow, so it needn't be nearer the real one than the gap without."], "caution": "Some of these results are doubtful; see the notes after them.", "values": {"electron_mass_mₑ": 0.75, "electron_masses_by_direction_mₑ": {"in the ab plane": 0.67, "along c": 0.97}, "electron_density_of_states_mass_mₑ": 1.6, "effective_density_of_conduction_states_at_300_K_per_cm3": 4.9e+19, "conduction_bottom_at": "zone-boundary point k = (0, 0.5, 1)", "distance_to_the_next_conduction_band_eV": 0.43, "hole_mass_mₑ": 5.3, "hole_masses_by_direction_mₑ": {"in the ab plane": 3.8, "along c": 26}, "hole_density_of_states_mass_mₑ": 8.8, "effective_density_of_valence_states_at_300_K_per_cm3": 6.5e+20, "valence_top_at": "Γ", "distance_to_the_next_valence_band_eV": 0.0}, "structure": {"cell": {"a": 5.276, "c": 38.902}, "sites": [["Ba", "6c", 0, 0, 0.1084], ["Ca", "6c", 0, 0, 0.3035], ["Bi", "6c", 0, 0, 0.3874], ["Br", "6c", 0, 0, 0.1954]], "relaxed_in": "r²SCAN+rVV10", "starting_structure": "a calculated one from the Alexandria database"}, "ground_state": {"method": "r²SCAN+rVV10", "program": "dft", "energy_above_hull_meV_per_atom": 24, "magnetic_order": "none"}, "notes_on_the_results": {"notes": ["Two bands meet at the valence top, to within 5 meV."], "on_the_method": {"known_error": "We have no test on bands as narrow as its holes', whose masses depend strongly on the functional, and whose real carriers often hop as small polarons."}}, "run_times": {"this_property": ["r²SCAN+rVV10 single point with band energies, 2 runs (8 atoms, 49 k-points): 6 s (bands at 1 k-point) and 11 s (bands at 28 k-points) on 4 vCPUs (Intel Xeon).", "r²SCAN+rVV10 single point with band energies, 4 runs (8 atoms, 49 k-points): from 14 s to 17 s (both of those: bands at 320 k-points) on 16 vCPUs (Intel Xeon), summing to 65 s.", "BoltzTraP2, band interpolation and Boltzmann transport (8 atoms, 7 bands, 330 irreducible k-points): 7 s on 4 vCPUs (Intel Xeon).", "Together these used 19 vCPU-minutes."]}}